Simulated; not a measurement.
{"material": "amorphous SiO₂/largely crystalline HfO₂ with an oxide layer of 75% C and 25% Lu", "family": "dipole layers between amorphous silica and largely crystalline hafnia", "design": {"dopant": "Lu", "codopant": "C", "share": 75}, "added_cations_1e14_per_cm2": {"C": 5.44, "Lu": 1.81}, "method": "Learned potentials made this structure. NEP89 quenched the two films, and PET-MAD relaxed them, and then, with every mass set to 25 u, melted the middle of the stack at 5000 K, held it at 3200 K for 4.5 ps, cooled it to 1400 K in 9 ps and then to 100 K, and relaxed it. r²SCAN at 500 eV (PAW, Γ point, dipole correction) then relaxed it for up to 12 steps, towards 0.12 eV/Å. Atoms tagged 0 stayed where the potentials put them, and those tagged 2 moved as one body. The undoped stacks' and crystalline oxides' values were calculated beforehand in the DFT code, with the same PAW files. A threshold shift is the vacuum step of a blank, which is the same stack with a layer of HfO₂, less this stack's. In trials with C alone, no chain of bonds joined the silica to the hafnia in 12 of 16 cells. The shift of such a cell is that of two separate faces with the oxide between them, and not of a bonded gate stack. About half of the carbon was free CO₂.", "check_against_measurements": "This method missed its check: for six elements, differences between mean shifts were 0.32 V off, where 0.25 was allowed and predicting no change gives 0.44. That supports a large change's direction, and not its size. The other quantities are unchecked. No measured shift was compared for C. No measured shift was compared for Lu.", "limits": "There is no silicon channel, gate metal or fixed charge, and the layer was put at the interface by hand. The potentials have no explicit long-range electrostatics. PET-MAD's energies favour large dipoles more than r²SCAN's do, so it probably exaggerates differences between layers. The slab's free faces can set its gap. The melt's height is fixed by an assumed volume for each oxide, which the added thickness mostly repeats.", "note": "This is one small glass. Its step scatters from glass to glass by 0.6 to 1.2 V, depending on the layer, so only the mean of many is a prediction. A state's shares are as the DFT code divides it among the atoms, and another division would give other shares.", "zero_of_the_shifts": "The blank only adds HfO₂ to HfO₂, which should shift nothing, yet its vacuum step lies 0.26 ± 0.05 V from that of the stack with no layer, for an unknown cause. So the zero of these shifts is unsure by about that much, and those from the blank were mostly more negative than the measured ones.", "threshold_shift_of_all_cells_V": {"mean": -0.466, "standard_error": 0.112, "cells": 119, "mean_from_the_stack_with_no_layer": -0.196}, "r2SCAN": {"vacuum_step_hafnia_less_silica_eV": -1.611, "slab_gap_eV": 3.785, "highest_filled_state_shares": {"O": 0.95, "Si": 0.04, "Hf": 0.0, "C": 0.0, "Lu": 0.02}, "lowest_empty_state_shares": {"O": 0.45, "Si": 0.07, "Hf": 0.08, "C": 0.39, "Lu": 0.0}, "threshold_shift_V": 0.052, "largest_force_left_eV_per_angstrom": 0.324, "dopants": {"C": {"effective_coordination_number": 2.14, "oxygen_bond_angstrom": 1.18, "share_of_its_oxygens_on_Si": 0.08, "share_of_its_oxygens_on_Hf": 0.38}, "Lu": {"effective_coordination_number": 4.19, "oxygen_bond_angstrom": 2.151, "share_of_its_oxygens_on_Si": 0.89, "share_of_its_oxygens_on_Hf": 0.0}}, "Si_O_Si_bridges": 43, "oxygens_on_one_Si": 10, "O_O_bonds": 0}, "structure_from_the_learned_potentials": {"cell_angstrom": [10.5, 10.5, 30.0], "elements": "O O Si O O O O Si Si O O Si O O O Si O O Si Si Si O O Si O O O Si O O Si Si O O O O O Si Si O O O Si Si O O Si O O Si O O O O O O O O O Si O Si Si O O O O Si Si O O Si O Hf O Hf O Hf Hf O O Hf Hf O O O O Hf O O O O O O O Hf O Hf O Hf O Hf O O Hf O O Hf O O O Hf O Hf O O O O O Hf O O O Hf O O O O Hf Hf O Hf Hf Hf O O O Hf O O O O O Hf C O O O Lu O O O O C O O O Lu C C O O C C O O O", "tags": "01110100010100111001001000001100110001001010111011101010000110101111011111221112112122221122211211111212211122222222111112111212122112122221122211111111111111111111111", "positions_angstrom": [[2.293, 9.936, 7.22], [3.936, 2.434, 9.793], [3.23, 9.603, 15.113], [2.631, 7.071, 11.236], [10.026, 10.475, 7.425], [0.662, 5.559, 12.209], [7.614, 9.796, 6.117], [3.198, 8.731, 6.626], [0.568, 2.601, 8.693], [1.985, 2.27, 12.479], [9.346, 1.275, 5.328], [2.982, 0.99, 12.496], [1.461, 1.271, 8.701], [9.196, 4.045, 5.46], [3.08, 5.492, 15.366], [6.418, 6.529, 9.777], [6.272, 0.305, 10.618], [6.15, 9.936, 8.272], [1.002, 10.329, 8.12], [5.373, 8.477, 16.539], [3.392, 6.002, 7.502], [3.493, 7.612, 7.779], [2.402, 9.361, 16.51], [0.441, 7.893, 5.826], [5.853, 1.203, 6.31], [0.282, 7.858, 7.467], [1.754, 5.787, 7.569], [6.083, 5.442, 6.768], [6.854, 8.062, 9.992], [4.48, 1.35, 11.903], [0.398, 6.431, 8.278], [9.341, 2.633, 6.249], [5.104, 6.346, 10.683], [3.31, 4.573, 11.136], [2.081, 8.043, 5.554], [0.166, 2.857, 7.151], [4.703, 9.292, 6.144], [3.243, 3.842, 9.672], [6.062, 10.117, 6.656], [10.09, 9.16, 5.244], [4.801, 9.692, 15.626], [6.029, 2.026, 8.771], [3.852, 6.77, 14.614], [9.2, 10.286, 6.02], [0.924, 9.476, 9.508], [1.6, 3.687, 9.464], [0.887, 9.794, 11.12], [9.614, 5.577, 7.682], [8.847, 3.499, 11.961], [3.813, 6.056, 11.595], [9.884, 2.634, 9.778], [6.267, 6.156, 8.211], [3.05, 8.139, 14.339], [4.55, 5.86, 6.301], [10.344, 0.426, 11.584], [10.116, 6.56, 5.314], [7.469, 5.895, 5.994], [5.995, 3.833, 6.772], [8.076, 2.392, 7.229], [5.333, 1.743, 10.413], [3.032, 0.323, 14.069], [9.087, 5.544, 6.105], [7.53, 4.063, 11.307], [3.85, 4.76, 8.472], [0.466, 8.33, 11.779], [9.914, 3.748, 17.041], [2.371, 10.253, 11.606], [1.001, 6.866, 11.352], [6.465, 2.39, 7.254], [7.471, 5.403, 10.444], [0.412, 6.511, 9.846], [6.959, 9.663, 9.612], [8.144, 4.647, 19.156], [8.175, 0.839, 20.605], [4.673, 0.579, 22.746], [8.165, 1.841, 24.325], [1.181, 2.169, 19.037], [1.188, 6.111, 20.525], [2.873, 3.439, 19.344], [6.411, 2.992, 24.754], [3.015, 7.19, 20.14], [6.711, 8.658, 19.079], [9.911, 4.427, 23.223], [8.141, 2.199, 19.083], [4.672, 5.829, 22.741], [9.918, 0.551, 24.699], [1.161, 0.584, 22.742], [4.667, 7.089, 24.322], [9.941, 1.912, 20.883], [9.96, 7.2, 20.933], [9.92, 8.242, 24.752], [8.168, 8.557, 22.939], [4.67, 8.556, 22.934], [6.218, 9.95, 20.719], [6.769, 4.919, 12.965], [4.666, 1.841, 24.325], [6.428, 1.991, 20.982], [4.595, 6.019, 20.639], [6.882, 8.631, 17.019], [6.415, 3.378, 19.514], [2.887, 2.076, 20.895], [1.162, 1.842, 24.324], [1.237, 9.769, 19.136], [1.162, 3.308, 22.932], [1.164, 7.092, 24.319], [4.669, 2.114, 19.072], [0.826, 7.288, 18.786], [9.921, 3.35, 19.491], [6.421, 0.551, 24.697], [4.665, 3.303, 22.93], [2.914, 5.799, 24.684], [9.918, 9.679, 23.226], [8.161, 5.835, 22.742], [2.913, 4.422, 23.22], [8.162, 3.308, 22.934], [1.156, 5.832, 22.739], [6.355, 3.23, 17.072], [2.882, 4.731, 21.066], [8.313, 7.427, 19.062], [9.943, 8.652, 19.482], [6.242, 7.158, 20.4], [2.915, 8.239, 24.75], [3.036, 10.064, 21.057], [4.598, 0.891, 20.711], [9.864, 4.66, 21.079], [6.416, 5.799, 24.698], [8.294, 9.952, 19.141], [6.415, 8.241, 24.756], [2.489, 8.347, 18.298], [6.42, 9.674, 23.228], [8.173, 0.584, 22.744], [1.273, 0.753, 20.575], [8.172, 6.035, 20.582], [6.414, 4.426, 23.225], [6.447, 4.693, 21.121], [9.912, 2.993, 24.752], [2.915, 0.55, 24.692], [8.166, 7.089, 24.326], [2.914, 2.991, 24.75], [5.104, 7.112, 15.623], [9.952, 9.925, 21.098], [1.167, 8.559, 22.928], [9.911, 5.8, 24.694], [2.918, 9.675, 23.225], [9.542, 8.816, 15.982], [6.48, 2.891, 11.094], [4.718, 4.664, 19.199], [7.657, 5.182, 15.082], [0.613, 3.538, 11.615], [9.242, 8.66, 14.882], [4.664, 8.497, 18.083], [2.89, 4.233, 17.184], [2.906, 6.471, 17.352], [2.954, 5.386, 16.707], [1.101, 4.635, 19.208], [9.885, 8.987, 17.078], [4.239, 6.114, 13.174], [8.625, 1.207, 10.851], [7.229, 5.054, 14.031], [7.199, 9.727, 13.128], [7.201, 1.674, 15.584], [6.667, 8.714, 13.255], [10.203, 4.776, 16.569], [6.778, 2.43, 16.339], [8.484, 10.063, 9.645], [7.761, 0.24, 13.004], [10.455, 5.788, 16.086]]}, "structure_after_r2SCAN": {"cell_angstrom": [10.5, 10.5, 30.0], "elements": "O O Si O O O O Si Si O O Si O O O Si O O Si Si Si O O Si O O O Si O O Si Si O O O O O Si Si O O O Si Si O O Si O O Si O O O O O O O O O Si O Si Si O O O O Si Si O O Si O Hf O Hf O Hf Hf O O Hf Hf O O O O Hf O O O O O O O Hf O Hf O Hf O Hf O O Hf O O Hf O O O Hf O Hf O O O O O Hf O O O Hf O O O O Hf Hf O Hf Hf Hf O O O Hf O O O O O Hf C O O O Lu O O O O C O O O Lu C C O O C C O O O", "tags": "01110100010100111001001000001100110001001010111011101010000110101111011111221112112122221122211211111212211122222222111112111212122112122221122211111111111111111111111", "positions_angstrom": [[2.293, 9.936, 7.22], [3.916, 2.462, 9.734], [3.312, 9.921, 14.805], [2.514, 7.157, 11.145], [10.026, 10.475, 7.425], [0.579, 5.677, 12.247], [7.614, 9.796, 6.117], [3.198, 8.731, 6.626], [0.568, 2.601, 8.693], [1.936, 2.432, 12.208], [9.346, 1.275, 5.328], [2.904, 1.148, 12.309], [1.461, 1.271, 8.701], [9.196, 4.045, 5.46], [3.108, 5.947, 15.042], [6.388, 6.63, 9.739], [6.271, 0.344, 10.598], [6.15, 9.936, 8.272], [1.002, 10.329, 8.12], [5.524, 8.867, 16.119], [3.392, 6.002, 7.502], [3.493, 7.612, 7.779], [2.558, 9.646, 16.204], [0.441, 7.893, 5.826], [5.853, 1.203, 6.31], [0.282, 7.858, 7.467], [1.754, 5.787, 7.569], [6.083, 5.442, 6.768], [6.954, 8.113, 9.971], [4.439, 1.386, 11.8], [0.398, 6.431, 8.278], [9.341, 2.633, 6.249], [4.938, 6.62, 10.401], [3.351, 4.685, 11.077], [2.081, 8.043, 5.554], [0.166, 2.857, 7.151], [4.703, 9.292, 6.144], [3.223, 3.87, 9.668], [6.062, 10.117, 6.656], [10.09, 9.16, 5.244], [4.903, 10.066, 15.224], [6.029, 2.026, 8.771], [3.964, 7.142, 14.284], [9.2, 10.286, 6.02], [0.864, 9.491, 9.505], [1.584, 3.718, 9.441], [0.798, 9.853, 11.105], [9.614, 5.577, 7.682], [8.76, 3.596, 11.941], [3.774, 6.224, 11.412], [9.87, 2.682, 9.758], [6.267, 6.156, 8.211], [3.168, 8.5, 13.97], [4.55, 5.86, 6.301], [10.252, 0.464, 11.611], [10.116, 6.56, 5.314], [7.469, 5.895, 5.994], [5.995, 3.833, 6.772], [8.076, 2.392, 7.229], [5.316, 1.782, 10.368], [2.928, 0.676, 13.903], [9.087, 5.544, 6.105], [7.39, 4.143, 11.385], [3.85, 4.76, 8.472], [0.374, 8.402, 11.776], [10.139, 4.124, 16.485], [2.287, 10.35, 11.527], [0.905, 6.947, 11.338], [6.465, 2.39, 7.254], [7.302, 5.5, 10.558], [0.322, 6.501, 9.851], [6.986, 9.712, 9.6], [8.344, 5.062, 18.593], [8.372, 1.259, 20.051], [4.872, 1.005, 22.183], [8.364, 2.267, 23.762], [1.384, 2.584, 18.499], [1.356, 6.502, 20.005], [3.079, 3.844, 18.806], [6.61, 3.418, 24.191], [3.192, 7.606, 19.754], [6.918, 9.071, 18.577], [10.11, 4.853, 22.66], [8.344, 2.603, 18.518], [4.871, 6.255, 22.178], [10.117, 0.977, 24.136], [1.36, 1.011, 22.179], [4.866, 7.515, 23.759], [10.134, 2.347, 20.328], [10.133, 7.623, 20.408], [10.12, 8.668, 24.189], [8.367, 8.983, 22.376], [4.869, 8.982, 22.371], [6.453, 10.368, 20.218], [6.698, 4.856, 13.057], [4.865, 2.267, 23.762], [6.622, 2.416, 20.416], [4.805, 6.422, 20.092], [7.048, 9.058, 16.52], [6.612, 3.792, 18.953], [3.1, 2.468, 20.358], [1.362, 2.268, 23.761], [1.366, 10.211, 18.626], [1.361, 3.735, 22.37], [1.363, 7.518, 23.756], [4.872, 2.523, 18.511], [1.033, 7.713, 18.309], [10.118, 3.764, 18.924], [6.62, 0.977, 24.134], [4.864, 3.729, 22.367], [3.113, 6.225, 24.121], [10.117, 10.105, 22.663], [8.36, 6.261, 22.179], [3.112, 4.848, 22.657], [8.361, 3.734, 22.372], [1.355, 6.258, 22.176], [6.696, 3.51, 16.492], [3.089, 5.127, 20.506], [8.504, 7.834, 18.515], [10.118, 9.067, 18.955], [6.448, 7.569, 19.886], [3.114, 8.665, 24.187], [3.254, 10.444, 20.421], [4.799, 1.299, 20.144], [10.064, 5.084, 20.517], [6.615, 6.226, 24.135], [8.49, 10.374, 18.591], [6.614, 8.667, 24.193], [2.705, 8.78, 18.003], [6.62, 10.101, 22.665], [8.372, 1.01, 22.181], [1.452, 1.193, 20.024], [8.362, 6.446, 20.026], [6.613, 4.852, 22.662], [6.647, 5.107, 20.559], [10.112, 3.419, 24.189], [3.114, 0.976, 24.13], [8.366, 7.515, 23.763], [3.113, 3.417, 24.187], [5.222, 7.478, 15.275], [10.125, 10.36, 20.554], [1.366, 8.985, 22.365], [10.11, 6.227, 24.131], [3.117, 10.101, 22.662], [9.531, 8.98, 15.482], [6.388, 2.956, 11.088], [4.937, 5.075, 18.647], [7.876, 5.772, 14.84], [0.492, 3.703, 11.525], [9.117, 8.649, 14.456], [4.874, 8.903, 17.679], [3.066, 4.57, 16.746], [3.153, 6.783, 17.099], [3.111, 5.768, 16.367], [1.284, 5.053, 18.657], [10.015, 9.328, 16.487], [4.368, 6.397, 12.914], [8.583, 1.299, 10.831], [7.306, 5.337, 13.951], [7.003, 10.021, 12.992], [7.839, 1.697, 15.604], [6.46, 9.006, 12.972], [10.464, 5.191, 16.115], [7.282, 2.583, 16.075], [8.492, 10.172, 9.6], [7.598, 0.528, 13.021], [10.751, 6.231, 15.722]]}, "run_times": ["melt and quench of 2 cells with the learned potential PET-MAD, 64 runs (167 atoms): 2,391 to 5,762 s each on 4 vCPUs (AMD EPYC, Intel Xeon).", "r²SCAN relaxation, 122 runs (167 atoms): 195 to 1,183 s each on 16 vCPUs (AMD EPYC, Intel Xeon).", "HSE06 single point, 4 runs (167 atoms): 502 to 599 s each on 16 vCPUs (AMD EPYC).", "r²SCAN relaxation (167 atoms): 534 s on 16 vCPUs (AMD EPYC)."]}